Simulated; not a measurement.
{"formula": "Ag2In2GeSe6", "space_group": "Cc", "property": "relaxed structure and ground state", "method": {"name": "PBE", "program": "dft", "in_general": "The crystal is relaxed with density functional theory in a plane-wave PAW code, using PBE, a GGA functional, with spin. DFT starts from a learned potential's guess (PET-MAD or PET-OMat) where that lies near the starting structure, and from the starting structure too where the guess goes far. A few collinear magnetic orders are tried wherever a moment survives, and the relaxation keeps the starting symmetry unless such an order lowers it. All this is at 0 K, for perfectly ordered crystals, without zero-point energy, spin–orbit coupling, a Hubbard U or long-range dispersion forces."}, "values": {"volume_Å3_per_atom": 27.8, "density_g_per_cm3": 5.39, "formation_energy_eV_per_atom": -0.365, "band_gap_eV": 0.42, "least_direct_gap_eV": 0.42, "magnetic_order": "none"}, "structure": {"cell": {"a": 13.026, "b": 7.679, "c": 12.961, "beta": 109.38}, "sites": [["Ag", "4a", 0, 0.0968, 0], ["Ag", "4a", 0.2016, 0.2916, 0.6617], ["In", "4a", 0.017, 0.4044, 0.3074], ["In", "4a", 0.3422, 0.0648, 0.0059], ["Ge", "4a", 0.2717, 0.2302, 0.2486], ["Se", "4a", 0.0124, 0.2552, 0.4915], ["Se", "4a", 0.1981, 0.0171, 0.8062], ["Se", "4a", 0.198, 0.2589, 0.0563], ["Se", "4a", 0.2214, 0.4826, 0.3276], ["Se", "4a", 0.391, 0.2309, 0.6184], ["Se", "4a", 0.4637, 0.2424, 0.2992]], "relaxed_in": "PBE", "starting_structure": "a measured one from the Crystallography Open Database", "before_relaxation": {"space_group": "Cc", "cell": {"a": 12.692, "b": 7.492, "c": 12.644, "beta": 109.5}, "sites": [["Ag", "4a", 0, 0.089, 0], ["Ag", "4a", 0.2027, 0.2947, 0.6597], ["In", "4a", 0.0205, 0.408, 0.3071], ["In", "4a", 0.3399, 0.0632, 0.0055], ["Ge", "4a", 0.2725, 0.2355, 0.2483], ["Se", "4a", 0.0091, 0.2639, 0.4894], ["Se", "4a", 0.1941, 0.0089, 0.8058], ["Se", "4a", 0.1966, 0.2661, 0.0553], ["Se", "4a", 0.2254, 0.4864, 0.3328], ["Se", "4a", 0.3925, 0.23, 0.62], ["Se", "4a", 0.4647, 0.2465, 0.294]]}}, "measured": ["Measured at an unlisted temperature: a = 12.692 Å, b = 7.492 Å, c = 12.644 Å and β = 109.50° (Krykhovets et al., Journal of Alloys and Compounds, 1999; COD 1509808). The relaxed volume is 7.9% larger. In the measured cell, the relaxed fractional coordinates put every atom within 0.08 Å of its measured place."], "notes_on_the_results": {"notes": ["Relaxed Ag₂In₂GeSe₆: space group Cc, 22 atoms in the primitive cell, 27.80 Å³ per atom, 5.39 g/cm³", "Neighbours: Ag1 and Ag2 have 4 Se at 2.71 to 2.83 Å [AgSe₄, with angles of 84 to 123°]. In1 and In2 have 4 Se at 2.64 to 2.68 Å [InSe₄, with angles of 89 to 118°]. Ge has 4 Se (2 at 2.36, 1 at 2.37 and 1 at 2.38 Å) [GeSe₄ tetrahedron, angles 105 to 117°]. Se1 and Se5 have 2 In at 2.66 to 2.67 Å and 2 Ag at 2.71 to 2.75 Å. Se2, Se3, Se4 and Se6 have 1 Ge at 2.36 to 2.38 Å, 1 In at 2.64 to 2.68 Å and 1 Ag at 2.71 to 2.83 Å. The shortest In–Ge distance is 3.78 Å, Ag–Ge 3.85 Å and In–In 3.97 Å.", "Formation energy: −0.365 eV per atom, from fcc Ag (space group Fm-3m), tetragonal In (space group I4/mmm), Ge (space group Fd-3m) and trigonal Se (space group P3_121).", "Magnetism: no moments survive from a start with parallel spins.", "Band gap (PBE): 0.42 eV, direct, at Γ."]}, "run_times": {"this_calculation": ["The learned potential PET-MAD, first guess at the structure, which DFT may not use (22 atoms): 12 s on 4 vCPUs (Intel Xeon).", "PBE single point, 2 runs (22 atoms): 46 s (18 k-points, spin-polarised) and 49 s (64 k-points) on 4 vCPUs (AMD EPYC).", "PBE single point (22 atoms, 120 k-points): 26 s on 16 vCPUs (AMD EPYC).", "PBE relaxation (22 atoms, 32 k-points, 7 steps): 51 s on 16 vCPUs (Intel Xeon).", "PBE single point with band energies (22 atoms, 32 k-points, bands at 77 k-points): 39 s on 16 vCPUs (AMD EPYC).", "PBE single point with band energies (22 atoms, 32 k-points, bands at 5 k-points): 29 s on 4 vCPUs (AMD EPYC).", "Together these used 40 vCPU-minutes."]}}